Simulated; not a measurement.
{"formula": "ZnInGaO4", "space_group": "R3m", "property": "point defect", "of": {"defect": "interstitial O"}, "method": {"name": "r²SCAN supercell at one k-point, searched from several starting structures in PBEsol, corrected for its size, and set against HSE06's band edges, with the energies of the states that are stable or nearly so from a larger supercell of 175 atoms", "program": "VASP 6.6.1, with our DFT code for the band edges and the permittivity, and pydefect 0.10.1 for the correction", "known_error": "This sort of defect wasn't checked systematically, but donors' levels deeper than 0.1 eV were 0.4 eV from measured ones on average, and anion vacancies' 0.6 eV; formation energies were 0.5 eV off for Schottky and Frenkel pairs, nearly all in halides, and a like calculation of neutral oxygen vacancies was 0.8 eV off; those tests had no larger supercell."}, "notes": ["Charges from +2 to −2 were calculated, in a supercell of 63 atoms whose images lie 9.9 Å apart. There, at one mean-value k-point, away from Γ, VASP relaxed 39 defect structures with PBEsol, and then, with r²SCAN, the best at each charge that the defect held. A relaxation stops, often at its first step in the second functional, once it is predicted to gain under 4 meV more in the first or 8 meV in the second, and that gain is counted. One that runs out of steps may have up to 50 meV left. The size correction (after Kumagai and Oba) uses a static permittivity of 9.4 to 13.0 by axis.", "O₂ is taken as no richer than at 1000 K and 1 bar, and all else is at 0 K.", "Each charge's spin was chosen in PBEsol, at a k-point that splits degenerate levels, so a higher one may be the true one. Only its likeliest places were calculated, so a lower one may have been missed. Only the nearest neighbours are listed, so longer bonds may be left out. HSE06 often makes so wide a gap too narrow, by a few tenths of an eV or, in the widest, by over 2 eV, so levels may lie further from one edge or both than is given, and one just inside the true gap may be missed. The edges' error also passes into the formation energies of charged states, and of those with a shallow or localised carrier.", "The remaining notes are on the crystal's structure and ground state.", "The gap of an oxide of Zn, Cd, In or tetravalent Sn in r²SCAN is often half the real one."], "structure": {"cell": {"a": 3.311, "c": 25.764}, "sites": [["Zn", "3a", 0, 0, 0], ["In", "3a", 0, 0, 0.2157], ["Ga", "3a", 0, 0, 0.4316], ["O", "3a", 0, 0, 0.0977], ["O", "3a", 0, 0, 0.3553], ["O", "3a", 0, 0, 0.5074], ["O", "3a", 0, 0, 0.9235]], "relaxed_in": "r²SCAN", "starting_structure": "a calculated one from the Materials Project"}, "values": {"host_band_gap_eV": 3.01, "stable_charges": [1, 0, -2], "transition_levels": [{"charges": "+1/0", "above_valence_band_eV": 1.23, "below_conduction_band_eV": 1.78}, {"charges": "0/-2", "above_valence_band_eV": 2.61, "below_conduction_band_eV": 0.4}], "formation_energy_with_fermi_level_at_valence_band_top_eV": {"+2": 2.68, "+1": 1.68, "0": 2.91, "-2": 8.13}, "formation_energy_with_fermi_level_in_mid_gap_eV": 2.91, "growth_for_these_energies": {"favours_the_defect": "most", "chemical_potentials_from_elements_at_0_K_eV": {"O": -1.1}, "in_equilibrium_with": ["the phases into which the crystal would decompose, in its place", "O₂ gas at 1000 K and 1 bar"]}, "opposite_growth": {"chemical_potentials_from_elements_at_0_K_eV": {"O": -3.07}, "in_equilibrium_with": ["the phases into which the crystal would decompose, in its place", "solid ZnO from the Materials Project", "solid ZnGa₂O₄ from the Materials Project", "solid InO from Alexandria"], "adds_to_formation_energy_eV": 1.97}, "unpaired_electrons": {"+1": 1, "0": 0, "-2": 0}, "capture_of_a_carrier": {"charge_before": 1, "captures": "electron", "zero_phonon_line_eV": 1.78, "relaxation_energy_eV": 0.88, "mean_phonon_energy_meV": 86, "huang_rhys_factor": 10.3, "classical_barrier_to_nonradiative_capture_eV": 0.23, "emission_peak_if_radiative_eV": 0.9, "emission_width_at_300_K_eV": 0.67}}, "ground_state": {"method": "r²SCAN", "program": "our DFT code", "energy_above_hull_meV_per_atom": 22, "magnetic_order": "none"}, "notes_on_the_results": {"notes": ["Aligned by the mean electrostatic potential, HSE06's valence-band top lies 0.96 eV below r²SCAN's, and its conduction-band bottom 0.29 eV above r²SCAN's, whose gap is 1.76 eV with the supercell's settings. Unless it is said below, a deep level stays put while those edges move, so its depth changes by that edge's shift.", "With r²SCAN, VASP also relaxed the states that are stable or nearly so in a larger supercell, of 175 atoms whose images lie 12.8 Å apart, and corrected them likewise. That changed their energies by −0.17 eV at +1, −0.11 eV at 0, −0.14 eV at −1 and −0.27 eV at −2. The results include those changes, while the structures, the relaxation that follows a capture and any other state's energy are the first cell's. Counting from the valence-band top, the first cell alone gave (+1/0) at 1.17 eV; (0/−2) at 2.69 eV. A still larger cell might move the formation energy by up to as much again, either way.", "The level (0/−2) takes more than one electron at once (negative U), and there the charge −1 lies 0.46 eV higher with its hole self-trapped (and its self-interaction taken out).", "At a charge of −2, it has 3 Ga at 1.86 Å. At a charge of 0, it has 1 O at 1.47 Å. At a charge of +1, with one unpaired electron and 68% of the atoms' spin on two O, it has 1 O at 1.37 Å.", "These energies put the crystal 22 meV per atom above its competing phases of other formulas, which is within the functional's error, so it is taken as level with them, which narrows the chemical potentials' range or fixes them. From its element at 0 K, whatever else that would form, it costs 1.10 eV less.", "At a charge of +1 the defect can capture an electron from the conduction-band bottom, which frees 1.78 eV. The atoms then move, by 2.0 amu^½ Å in mass-weighted distance, and give 0.88 eV to phonons, so the emission peaks at 0.90 eV. Of that relaxation, 0.33 eV is the correction for the cell's size, mostly for the ions' polarisation beyond it. The motion and its forces are only those within the cell. By the forces that set off that motion, the phonons' mean energy is 86 meV, and so the Huang–Rhys factor is 10. That makes the band 0.65 eV wide at half its height in the cold, and 0.67 eV at 300 K. The two states' parabolas cross 0.23 eV up, which is the classical barrier to capture without light. Any error in HSE06's gap passes into these energies. Stiff modes rule the phonons' mean energy, so the Huang–Rhys factor is a lower bound. In our tests in GaN, this method's emission peaks were 0.15 to 0.9 eV too low.", "With the Fermi level at the valence-band top, the formation energy is 5.97 eV at a charge of −1. By these runs that charge is never stable."]}, "run_times": {"this_property": ["Our DFT code, r²SCAN single point (7 atoms, 121 k-points): 4 s on 4 vCPUs (AMD EPYC).", "Our DFT code, HSE06 single point with band energies (7 atoms, 121 k-points, bands at 3 k-points): 31 s on 16 vCPUs (AMD EPYC).", "Our DFT code, r²SCAN single point with band energies (7 atoms, 432 k-points, bands at 4 k-points): 5 s on 4 vCPUs (AMD EPYC).", "Our DFT code, r²SCAN DFPT Γ-point phonons, permittivity and Born charges with their ground state (7 atoms, 256 k-points, 256-point k-mesh for the density and further k-points of its own for the field's response): 15 s on 16 vCPUs (AMD EPYC).", "pydefect, finite-size charge corrections, 43 runs: 2 to 4 s each on 4 vCPUs, summing to 2.1 min.", "Its runs, timed or not, include those on the perfect crystal, and any on an element, but not those behind its hull of competing phases."]}}